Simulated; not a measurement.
{"formula": "Rb2U2ZrS6", "space_group": "C2/m", "property": "band gap", "method": {"name": "HSE06, without phonons or spin–orbit coupling", "program": "dft", "known_error": "We have no test on such magnets, and in our tests on four magnetic dioxides of actinides HSE06 missed the measured gap by 0.3 eV on average."}, "notes": ["The least direct gap is taken within one spin.", "HSE06 with spin–orbit coupling isn't set up here for magnets.", "Spin–orbit coupling, which is left out, splits a partly filled f shell, and may change this gap markedly.", "Coordinates of k are in the reciprocal axes of the conventional cell.", "The remaining notes are on the crystal's structure and ground state.", "A partly filled 5f shell has several states in r²SCAN, and a calculation can end in one that is up to 0.1 eV per atom above the lowest, with another gap and another ranking of the magnetic orders.", "The ground state's moments on uranium are the spins alone, without the orbital moments that spin–orbit coupling brings. The real moments on uranium, and their order, may be quite different, or they may vanish.", "r²SCAN puts the filled 5f levels of uranium too high and the empty ones too low, which can close a gap, and then makes its magnetic order unreliable.", "r²SCAN+rVV10 can give a metal moments that are too large, or that the real one lacks, and can choose the wrong order."], "caution": "The crystal's structure or ground state is in some doubt; see the notes after the results.", "structure": {"cell": {"a": 6.882, "b": 11.803, "c": 8.128, "beta": 106.51}, "sites": [["Rb", "4g", 0, 0.1696, 0], ["U", "4h", 0, 0.334, 0.5], ["Zr", "2c", 0, 0, 0.5], ["S", "4i", 0.2487, 0, 0.3094], ["S", "8j", 0.2226, 0.1578, 0.6907]], "relaxed_in": "r²SCAN+rVV10", "starting_structure": "a calculated one from the Alexandria database"}, "values": {"band_gap_eV": 0.27, "gap_type": "indirect", "valence_top_at": "Γ", "conduction_bottom_at": "zone-boundary point k = (0, 1, 0)", "least_direct_gap_eV": 0.38, "least_direct_gap_at": "zone-boundary point k = (0, 1, 0)", "band_gap_with_spin_orbit_eV": null}, "ground_state": {"method": "r²SCAN+rVV10", "program": "dft", "energy_above_hull_meV_per_atom": 23, "band_gap_eV": 0.0, "band_gap_with_spin_orbit_eV": 0.0, "magnetic_order": "ferromagnetic", "kind_of_order_is_decided_in_this_method": false}, "notes_on_the_results": {"notes": ["Both edges belong to the majority spin.", "The remaining notes are on the crystal's structure and ground state.", "The magnetic order is undecided, since an order that lay near or below parallel spins in rougher runs has no final run on this structure.", "The ground state's bands, in r²SCAN+rVV10, touch or overlap only slightly, and that functional can close a real gap."]}, "run_times": {"this_property": ["HSE06 single point with band energies, 3 runs (11 atoms, 48 k-points, spin-polarised): from 9.8 min to 35 min (both of those: bands at 8 k-points) on 32 vCPUs (Intel Xeon), summing to 74 min.", "PBEsol+U single point, 2 runs (11 atoms, 12 k-points, spin-polarised): 17 s to 2.7 min each on 4 vCPUs (Intel Xeon).", "PBEsol+U search for the lowest filling of the orbitals (11 atoms, 12 k-points, spin-polarised, light settings): 2.5 min on 4 vCPUs (Intel Xeon).", "Together these used 40 vCPU-hours."]}}